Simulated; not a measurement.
{"formula": "Mg2MnPd5", "space_group": "Pbam", "property": "relaxed structure and formation energy", "method": {"name": "r²SCAN", "program": "dft", "known_error": "On magnetic metals in our tests, it missed measured formation enthalpies by 0.08 eV per atom and volumes by 2% on average. Its competing phases and elements may have used any of our builds. Put on one zero, their energies agreed within 0.13 meV per atom in nine of ten, but about one magnetic run in fifty ended in another state."}, "notes": ["A learned potential took the relaxation's first steps, and DFT finished it. No distortion of lower symmetry was looked for, except any that an order of spins or orbitals brings, so the crystal may be unstable against one.", "The hull is built from a list of measured and predicted phases of these elements, in the same method. Most of those were relaxed by a learned potential and then loosely by DFT, which in a few left the potential's cell as it was.", "In our tests the cohesive energies of 22 transition metals missed by 0.4 eV per atom on average, and a compound carries its elements' errors in proportion.", "The states at the Fermi level are averaged over about 0.1 eV.", "A label such as Pd1 counts that element's sites, in the structure's order.", "The formation energy is relative to hcp Mg, antiferromagnetic δ-Mn (lower in r²SCAN than its usual form) and fcc Pd (ferromagnetic in r²SCAN, unlike the real metal; the moments lower that metal by about 10 meV per Pd atom).", "Our list of phases has no other structure of this formula, so none was compared.", "r²SCAN can give a metal moments that are too large, or that the real one lacks, and can choose the wrong order."], "structure": {"cell": {"a": 5.446, "b": 10.67, "c": 4.194}, "sites": [["Mg", "4g", 0.1744, 0.3628, 0], ["Mn", "2b", 0, 0, 0.5], ["Pd", "2d", 0, 0.5, 0.5], ["Pd", "4g", 0.1846, 0.1108, 0], ["Pd", "4h", 0.0895, 0.7576, 0.5]], "relaxed_in": "r²SCAN", "before_relaxation": {"source": "a calculated one from the Alexandria database", "space_group": "Pbam", "cell": {"a": 5.492, "b": 10.665, "c": 4.263}, "sites": [["Mg", "4g", 0.1669, 0.3628, 0], ["Mn", "2b", 0, 0, 0.5], ["Pd", "2d", 0, 0.5, 0.5], ["Pd", "4g", 0.1773, 0.1095, 0], ["Pd", "4h", 0.1043, 0.7585, 0.5]]}}, "values": {"formation_energy_eV_per_atom": -0.572, "energy_above_hull_meV_per_atom": 8, "cohesive_energy_eV_per_atom": 3.97, "band_gap_eV": 0.0, "states_at_fermi_level_per_eV_per_atom": 0.29, "unenhanced_sommerfeld_coefficient_mJ_per_K2_per_mol_of_atoms": 0.67, "density_g_per_cm3": 8.66, "volume_Å3_per_atom": 15.23, "magnetic_order": "antiferromagnetic", "kind_of_order_is_decided_in_this_method": true, "net_moment_μB_per_formula_unit": 0.0, "dimensions_of_bonding": 3, "is_polar": false, "nearest_neighbours_Å": {"Mn–Pd": 2.61, "Mg–Pd": 2.68}, "neighbours": {"Mg": "10 Pd at 2.68 to 2.85 Å and 2 Mn at 3.11 Å", "Mn": "8 Pd (4 at 2.61, 2 at 2.63 and 2 at 2.72 Å) and 4 Mg at 3.11 Å", "Pd1": "2 Mn at 2.72 Å, 4 Mg at 2.73 Å and 6 Pd (2 at 2.79 and 4 at 2.96 Å) [cuboctahedron]", "Pd2": "2 Mn at 2.61 Å, 4 Mg at 2.68 to 2.79 Å and 7 Pd at 2.89 to 3.10 Å", "Pd3": "1 Mn at 2.63 Å, 4 Mg (2 at 2.70 and 2 at 2.85 Å) and 7 Pd at 2.73 to 2.93 Å [cuboctahedron]"}, "shortest_distances_of_other_pairs_Å": {"Mg–Mg": 3.49}, "lowest_mixture_of_other_formulas": [{"formula": "MgPd2", "space_group": "Pnma", "share_of_atoms": 0.429, "formation_energy_eV_per_atom": -0.587, "structure_is_from": "the Materials Project"}, {"formula": "Mg3Pd5", "space_group": "Pbam", "share_of_atoms": 0.286, "formation_energy_eV_per_atom": -0.628, "structure_is_from": "the Materials Project"}, {"formula": "Mn7Pd9", "space_group": "I4/mmm", "share_of_atoms": 0.286, "formation_energy_eV_per_atom": -0.521, "structure_is_from": "the Materials Project"}], "energy_above_that_mixture_meV_per_atom": 8}, "notes_on_the_results": {"notes": ["The relaxed crystal is itself among the listed phases, one from Alexandria.", "Its electrons could fill whole bands, but these overlap the next by at least 1.19 eV."]}, "run_times": {"relaxation_and_ground_state": ["The learned potential PET-OMat, first guess at the structure, which DFT may not use (16 atoms): 9 s on 4 vCPUs (AMD EPYC).", "r²SCAN single point (16 atoms, 48 k-points, spin-polarised): 31 s on 4 vCPUs (AMD EPYC).", "r²SCAN single point, 13 runs (spin-polarised): from 11 s (16 atoms, 140 k-points, light settings) to 46 s (32 atoms, 96 k-points, light settings) on 16 vCPUs (AMD EPYC), summing to 6.2 min.", "r²SCAN relaxation, 3 runs (16 atoms, spin-polarised): from 26 s (168 k-points, 5 steps) to 65 s (378 k-points, 6 steps) on 16 vCPUs (AMD EPYC), summing to 2.2 min.", "r²SCAN single point with band energies (16 atoms, 378 k-points, bands at 263 k-points, spin-polarised): 58 s on 16 vCPUs (AMD EPYC).", "Together these used 2.5 vCPU-hours."]}}